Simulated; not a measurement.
{"formula": "MgRu2O6", "space_group": "P4_2/mnm", "property": "vacancy", "of": {"defect": "Ru vacancy", "ends_as": "Mg on Ru's site, 3.6 Å from a vacancy of Mg", "charge": 0}, "method": {"name": "r²SCAN supercell, relaxed in a fixed cell", "program": "dft", "known_error": "In 25 pure metals the vacancy's energy was 0.3 eV from the measured one on average and up to 1.1 eV off, and five vacancies other than O's in compounds with a gap were 0.2 to 1.1 eV too low; no alloy or metallic compound was checked, and of magnetic compounds only two oxides, whose O vacancies were 0.3 and 0.9 eV too high."}, "notes": ["Those differ slightly, which adds to the error of any difference between the runs, and can by itself fail a check.", "It is in an antiferromagnetic supercell of 90 atoms that repeats every 10.1 Å.", "In the compound the chemical potential of Ru is at most its element's, and wherever it is lower, the vacancy costs less by as much.", "This functional tends to spread holes that may really be localised, with a distortion and a deep level, and no starting structure was made to localise a single one.", "Only the neutral defect was calculated, though in a crystal with a gap a charged one may cost less.", "The remaining notes are on the crystal's structure and ground state.", "r²SCAN can choose the wrong magnetic order, or give one to a crystal that really has none."], "caution": "Some of these results are doubtful; see the notes after them.", "structure": {"cell": {"a": 4.603, "c": 9.024}, "sites": [["Mg", "2a", 0, 0, 0], ["Ru", "4e", 0, 0, 0.3291], ["O", "4f", 0.3176, 0.3176, 0], ["O", "8j", 0.2986, 0.2986, 0.3253]], "relaxed_in": "r²SCAN", "starting_structure": "a calculated one from the Open Quantum Materials Database"}, "values": {"formation_energy_with_its_atom_put_in_its_element_eV": 6.8, "the_same_with_no_atom_moved_eV": 10.22, "element_as": "hcp Ru (space group P6_3/mmc)", "change_of_net_moment_muB": null}, "ground_state": {"method": "r²SCAN", "program": "dft", "energy_above_hull_meV_per_atom": 0, "magnetic_order": "antiferromagnetic"}, "notes_on_the_results": {"notes": ["Relaxing moves the nearest atoms: 6 O by between 0.03 Å inwards and 0.17 Å outwards. One Mg atom moves into the empty site and leaves its own, so the defect is an antisite, 3.6 Å from a vacancy of Mg. The distances that shorten by 0.4 Å or more, to under 3.6 Å, are 1 Mg–O from 5.43 to 1.96 Å, 2 Mg–O from 3.46 to 2.06 Å, 2 Mg–O from 4.57 to 2.06 Å, 1 Mg–Ru from 3.60 to 2.95 Å, 1 Mg–Mg from 5.56 to 3.02 Å, 1 Mg–Ru from 7.16 to 3.53 Å and 10 more, which may include new bonds.", "It has a net moment of 0.26 μB. This cell's electrons don't divide between the spins in whole numbers, as a lone defect's would, so its moment is unsure. The crystal's gap in r²SCAN is 0.23 eV, and the vacancy leaves 3.0 holes in the valence band or near it. Electrons or holes crowd the band of so small a cell, and an estimate of that, 0.07 eV, has been taken off the energy.", "A learned potential (PET-OMat) gave DFT its first guess, and found no other low minimum by pushing the atoms around this vacancy. Six further starting structures for DFT had a new bond or two between the vacancy's anions. Those gave no clearly lower form. The potential also relaxed nearby atoms of other elements into the empty site. Only its lowest result was a further starting structure for DFT, with one Mg moved in from 3.6 Å away, though the nearest Mg lies at 3.0 Å. That led to the lowest form. No run began with a new bond between the anions around the site that the Mg left, which might lower the form with the moved Mg. A form with the site still empty could persist behind a barrier, which wasn't calculated. Such a search can miss a still lower form. Also relaxed: the same site from its first guess, 0.55 eV higher (its largest move is O's 0.36 Å); the same site from a starting structure with bonded anions, 1.24 eV higher (its largest move is O's 0.92 Å and its shortest new contact is O–O at 1.38 Å); the same site from a starting structure with bonded anions, 1.68 eV higher (its largest move is O's 1.95 Å and its shortest new contact is O–O at 1.31 Å); the same site from a starting structure with bonded anions, 1.72 eV higher; the same site from a starting structure with bonded anions, 1.87 eV higher; the same site from a starting structure with bonded anions, 2.53 eV higher; the same site from a starting structure with bonded anions, 3.44 eV higher. Part of that comparison is only on the relaxation's coarser k-points.", "The remaining notes are on the crystal's structure and ground state.", "Without a U, the gap in r²SCAN of a compound with moments on an open d shell can be several times too narrow.", "The ground state leaves out spin–orbit coupling, which is strong on Ru, and can change or remove the moments, and with them the order and any gap."]}, "run_times": {"this_property": ["The learned potential PET-OMat, relaxations of a supercell with a vacancy (89 atoms, 1 defect position): 1.9 min on 16 vCPUs (AMD EPYC).", "r²SCAN relaxation in a fixed cell, 13 runs (18 k-points, spin-polarised): from 2.5 min (90 atoms, 5 steps) to 12 min (89 atoms, 18 steps) on 16 vCPUs, summing to 85 min.", "r²SCAN single point, 13 runs (spin-polarised): from 47 s (18 atoms, 240 k-points) to 5.8 min (89 atoms, 48 k-points) on 16 vCPUs, summing to 36 min.", "r²SCAN single point (18 atoms, 90 k-points, spin-polarised): 59 s on 4 vCPUs (AMD EPYC).", "r²SCAN single point (89 atoms, 48 k-points, spin-polarised): 16 min on 16 vCPUs (Intel Xeon).", "Together these used 37 vCPU-hours.", "Its runs, timed or not, include those on the perfect crystal, but not any shared ones behind its element's energy.", "Besides those, the learned potential PET-OMat, relaxations with an atom of another element moved into the empty site: 11 min on 16 vCPUs (Intel Xeon), for 64 vacancies at once."]}}